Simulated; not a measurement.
{"formula": "Rb2N2Te", "space_group": "C2/c", "property": "band gap", "method": {"name": "HSE06, without phonons or spin–orbit coupling, but for the values that name the coupling", "program": "dft", "known_error": "In our tests on 150 semiconductors to which it gave 1 to 4 eV, HSE06 missed the measured gap by 0.3 eV on average, and was up to about 1 eV too narrow in ionic ones."}, "notes": ["The change that spin–orbit coupling makes to the gap is from HSE06 made self-consistent with it.", "In our tests on 16 gaps under 4 eV, HSE06 with the coupling was 0.2 eV narrower than measured on average, and it can be 1 eV narrower in an ionic crystal.", "Coordinates of k are in the reciprocal axes of the conventional cell."], "structure": {"cell": {"a": 10.422, "b": 6.019, "c": 10.423, "beta": 109.5}, "sites": [["Rb", "8f", 0.1254, 0.2494, 0.1245], ["N", "8f", 0.2313, 0.1753, 0.5188], ["Te", "4e", 0, 0.7496, 0.25]], "relaxed_in": "r²SCAN+rVV10", "starting_structure": "a calculated one from the Alexandria database"}, "values": {"band_gap_eV": 2.62, "gap_type": "indirect", "valence_top_at": "zone-boundary point k = (1, 0, 0)", "conduction_bottom_at": "Γ", "least_direct_gap_eV": 2.75, "least_direct_gap_at": "zone-boundary point k = (1, 0, 0)", "band_gap_with_spin_orbit_eV": 2.41, "least_direct_gap_with_spin_orbit_eV": 2.55}, "ground_state": {"method": "r²SCAN+rVV10", "program": "dft", "energy_above_hull_meV_per_atom": 0, "band_gap_eV": 1.85, "band_gap_with_spin_orbit_eV": 1.67, "magnetic_order": "none"}, "run_times": {"this_property": ["HSE06 single point with band energies, 2 runs (10 atoms): 10 s (15 k-points, bands at 1 k-point) and 21 s (32 k-points, bands at 2 k-points) on 16 vCPUs (Intel Xeon).", "HSE06+SOC single point with band energies (10 atoms, 15 k-points, bands at 1 k-point): 51 s on 16 vCPUs (Intel Xeon).", "Together these used 22 vCPU-minutes."]}}